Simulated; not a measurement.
{"formula": "BiCu3S3", "space_group": "P2_12_12_1", "property": "the electronic and static permittivities, Born charges and optical vibrations at Γ", "method": {"name": "the dielectric response, starting from the crystal as relaxed in r²SCAN0", "program": "our DFT code", "as_run": ["Our DFT code calculated the response to a field and the vibrations at Γ by perturbation theory in r²SCAN0, for the relaxed crystal. The force constants come from a coarser k-mesh than usual, and are corrected by the change that r²SCAN shows between the two."], "in_general": "Perturbation theory gives the electronic permittivity and, except in most magnets, the Born charges. Where it can't take the ground state's functional, another stands in. Harmonic vibrations give the ions' part. Against measurements, r²SCAN's electronic permittivity was typically 5% off (HSE06's 2%), at worst 31% high or 66% low, and the top frequency 3%. Across 120 crystals, r²SCAN's static permittivity was typically 4% off below 20, and 21% above. Our DFT code gives the electrons' response and force constants. A repeat uses VASP. Our own scripts take slopes where runs give only forces or Berry phases, impose symmetry and sum rules, find the modes, and apply Gonze and Lee's formulas.", "caveats": ["Those differ slightly, which adds to the error of any difference between the runs, and can by itself fail a check."]}, "notes": ["Our DFT code calculated the response to a field and the vibrations at Γ by perturbation theory in r²SCAN0, for the relaxed crystal. The force constants come from a coarser k-mesh than usual, and are corrected by the change that r²SCAN shows between the two."], "caution": "Some of these results are doubtful; see the notes after them.", "values": {"electronic_permittivity": null, "static_permittivity": null, "refractive_index": null, "birefringence": null, "lowest_optical_vibration_at_Γ_in_cm⁻¹": null, "highest_vibration_at_Γ_without_the_longitudinal_shift_in_cm⁻¹": null, "highest_vibration_at_Γ_with_the_longitudinal_shift_in_cm⁻¹": null}, "structure": {"cell": {"a": 6.741, "b": 7.853, "c": 10.364}, "sites": [["Bi", "4a", 0.1266, 0.2056, 0.2602], ["Cu", "4a", 0.0248, 0.5615, 0.5407], ["Cu", "4a", 0.0765, 0.1867, 0.5985], ["Cu", "4a", 0.143, 0.3544, 0.9064], ["S", "4a", 0.0822, 0.8141, 0.429], ["S", "4a", 0.0929, 0.8287, 0.0622], ["S", "4a", 0.112, 0.5559, 0.7519]], "relaxed_in": "r²SCAN0", "starting_structure": "a measured one from the Crystallography Open Database"}, "notes_on_the_results": {"notes": ["This tool's values are printed only as calculated, and are too unsure to count as results. The response to a field didn't converge with the k-points of our usual mesh, and no finer one was run.", "Electronic permittivity ε∞, with the ions held: 7.22 along a, 6.61 along b and 7.73 along c, with a mean of 7.19. Well below the gap and above the vibrations, the mean gives a refractive index of 2.681, and the birefringence is 0.208.", "Born charges in e, as means over directions, with their range over an element's sites: Bi +3.12, Cu +0.72, S −1.89 to −1.69.", "Static permittivity, with the ions free and the cell held: 9.84 along a, 9.12 along b and 11.8 along c, with a mean of 10.2. Of the 3.05 that the ions add to the mean, 0.41 comes from the vibration at 272 cm⁻¹ (kinetic energy 85% S), 0.31 from that at 34 cm⁻¹ (80% Cu and 14% S) and 0.28 from that at 239 cm⁻¹ (73% S and 25% Cu). The polar vibrations' mean frequency, weighted by what each adds and taken over inverse squares, is 84 cm⁻¹.", "Optical vibrations at Γ, without the longitudinal shift, run from 25 to 349 cm⁻¹, and number 81. The lowest one's kinetic energy is 46% Bi, 37% Cu and 16% S, and the highest one's 92% S. With the field that a long polar wave brings, the highest frequency in any direction is 351 cm⁻¹."], "on_the_method": {"caveats": ["This tool's values are printed only as calculated, and are too unsure to count as results."]}}, "run_times": {"this_calculation": ["Our DFT code, r²SCAN0 DFPT Γ-point phonons with their ground state (28 atoms, 8 k-points): 81 min on 32 vCPUs (Intel Xeon).", "Our DFT code, r²SCAN DFPT Γ-point phonons with their ground state, 2 runs (28 atoms): 52 s (8 k-points) and 5.5 min (54 k-points) on 16 vCPUs.", "Our DFT code, r²SCAN0 single point (28 atoms, 24 k-points): 1.8 min on 16 vCPUs (AMD EPYC).", "Our DFT code, r²SCAN0 DFPT permittivity and Born charges with their ground state (28 atoms, 24 k-points): 24 min on 32 vCPUs (AMD EPYC).", "Our DFT code, r²SCAN DFPT permittivity and Born charges with their ground state (28 atoms, 24 k-points): 11 min on 16 vCPUs (Intel Xeon).", "Our DFT code, r²SCAN DFPT permittivity and Born charges with their ground state (28 atoms, 54 k-points, further k-points of its own for the field's response): 8.2 min on 16 vCPUs (Intel Xeon).", "Together these used 63 vCPU-hours."]}}